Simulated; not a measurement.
{"formula": "InGaAs2", "space_group": "P-4m2", "property": "spin–orbit splittings at the band edges", "method": {"name": "r²SCAN with spin–orbit coupling", "program": "dft", "known_error": "In our tests on 11 semiconductors with no atom heavier than tellurium, r²SCAN's split-off energies were typically 5% under the measured ones (in Carrier and Wei, arXiv:cond-mat/0403409), while its gaps are usually too narrow, and its spin splittings have had only one test against measurement (Sakano et al., arXiv:1205.3005)."}, "notes": ["The bands, and so the gap, were made self-consistent with spin–orbit coupling, with no atom moved."], "caution": "Some of these results are doubtful; see the notes after them.", "values": {"r²SCAN_gap_without_the_coupling_eV": 0.37, "r²SCAN_gap_with_the_coupling_eV": 0.27, "valence_top_at": "Γ", "conduction_bottom_at": "Γ", "valence_split_off_energy_eV": 0.34, "valence_spin_splitting_meV": 0, "valence_spin_splitting_coefficient_α_eV_Å": "under 0.05", "conduction_spin_splitting_meV": 0, "conduction_spin_splitting_coefficient_α_eV_Å": 0.07}, "measured": ["Measured on Ga0.5In0.5As (alloy): band gap 0.8 eV (polycrystal, 100 K, direct, n = 5e16 to 2.5e18 cm-3, photoconductivity).", "Measured on Ga0.5In0.5As (alloy, F-43m): band gap 0.81 eV."], "structure": {"cell": {"a": 4.136, "c": 5.898}, "sites": [["In", "1a", 0, 0, 0], ["Ga", "1c", 0.5, 0.5, 0.5], ["As", "2g", 0, 0.5, 0.2702]], "relaxed_in": "r²SCAN+rVV10", "starting_structure": "a calculated one from the Materials Project"}, "ground_state": {"method": "r²SCAN+rVV10", "program": "dft", "energy_above_hull_meV_per_atom": 23, "magnetic_order": "none"}, "notes_on_the_results": {"notes": ["r²SCAN's gap with the coupling, 0.27 eV, is well under HSE06's with spin–orbit coupling, 0.58, which can make the spin splittings many times too large.", "Without the coupling, the valence edge at Γ has three levels within 178 meV. With it, the second pair of levels there lies 93 meV lower than the first, and the third 419 meV lower. That fits one threefold level which the crystal field has split, with a split-off energy of 338 meV, though the levels' orbitals weren't examined.", "Without the coupling, the conduction edge isn't a threefold level that lies clear of the other bands, so it gets no split-off energy.", "Spins at the valence edge: the band's two branches lie within 1 meV of each other. Near Γ they have no splitting that is linear in k, or one with a coefficient under 0.05 eV Å.", "Spins at the conduction edge: the band's two branches lie within 1 meV of each other. Near Γ they part by 2αk, with a linear coefficient α of 0.07 eV Å across [0 0 1] and next to nothing along it. The spins turn the opposite way to k as k goes round the point, in Dresselhaus's pattern. Their component along any one axis makes up at most 50% of their squared length, with each direction of k weighted by its splitting squared. By the same measure, Rashba's pattern makes up 0%.", "The remaining notes are on the crystal's structure and ground state.", "Another structure of this formula, one from Alexandria in space group I-42d, lies 15 meV per atom below the crystal.", "In r²SCAN+rVV10, a gap as narrow as this crystal's is often half the real one, or less."]}, "run_times": {"this_property": ["r²SCAN single point, 2 runs (4 atoms): 5 s (96 k-points) and 10 s (392 k-points) on 4 vCPUs (AMD EPYC).", "r²SCAN single point with band energies, 3 runs (4 atoms, 216 k-points): from 6 s (bands at 3 k-points) to 14 s (bands at 138 k-points) on 4 vCPUs (AMD EPYC), summing to 27 s.", "r²SCAN+SOC single point with band energies (4 atoms, 150 k-points, with a search for the band edges over many further k-points): 10 s on 16 vCPUs (AMD EPYC).", "Together these used 5.5 vCPU-minutes."]}}